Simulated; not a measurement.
{"material": "amorphous Al₀.₅Mg₀.₅O₁.₀₇N₀.₁₂ on 4H-SiC", "family": "amorphous insulators on GaN and silicon carbide", "design": {"channel": "4H-SiC", "host": "Al", "guest": "Mg", "share": 0.5, "nitrogen": 0.1}, "what": "one periodic stack of amorphous Al₀.₅Mg₀.₅O₁.₀₇N₀.₁₂ and 4H-SiC(0001), with two interfaces", "formula": "Al28Mg28C120H24N8O70Si120", "method": "Quenched from the melt with the learned potential PET-MAD, and partly relaxed in r²SCAN with the channel's inner planes held. The barriers use this stack's line-up, HSE06 edges for the channel, and dielectric-dependent PBE0 edges for the vibrating glass. The channel is two mirrored halves, whose backs are capped with hydrogen and face each other across a gap.", "check_against_measurements": {"summary": "Barriers for holes were compared with 18 photoemission values from three groups, mostly of simple oxides on GaN. A change of insulator within one group's values was 0.63 eV off, against 1.03 eV for predicting no change, but among the metal oxides alone it was hardly better than predicting no change. Barriers for electrons failed the same check (1.6 eV off, no better than no change), and oxynitrides, the interface's own dipole and the other properties are unchecked.", "properties": {"barrier for holes": {"bar": "missed, with an error in a change of 0.63 eV, where 0.5 was allowed and predicting no change gives 1.03", "least_change_taken_as_resolved": "0.65 eV"}}, "failed": {"barrier for electrons": "an error in a change of 1.63 eV, against a bar of 0.50 and 1.60 for predicting no change"}}, "known_limit": "Against 12 measured cases on GaN and SiC, ten of this method's conduction edges were within about 0.8 eV, as often high as low. MgO's was about 3 eV too low, and that of an oxide of Al and Ti 1.5 eV too high. So a change in the barrier for electrons between insulators was no better than predicting none.", "caveats": ["By our own rule, a cell is partly crystallised if its cations' strongest Bragg peak is over half a perfect crystal's. Glassy ones have 0.15 to 0.4 of it, and some lie between.", "The hybrid's gaps of these glasses can miss those of real films by about 2 eV either way. Silica's is 9.9 eV against a measured 8.9 (Afanas'ev and Stesmans, 2000), and MgO's barriers on GaN are 2.3 eV for holes and 0.1 for electrons, against a measured 1.2 and 2.8 (Supardan and colleagues, 2019)."], "why_null": "On GaN, this method put the conduction edge about 3 eV too low for MgO, and 1.5 eV too high for an oxide of Al and Ti, so it gives no barrier for electrons for insulators like those.", "against_photoemission": "This very pair wasn't compared. In the check's Al₂O₃ on 4H-SiC, the insulator's conduction edge over the channel's valence edge is 0.82 eV below one group's measured value, and the barrier for holes is 0.71 eV above one group's measured value. In the check's Al₂Hf₂O₇ on 4H-SiC, the insulator's conduction edge over the channel's valence edge is 0.24 eV below one group's measured value, and the barrier for holes is 1.01 eV above one group's measured value. Nitrogen moves the valence edge, and this design may miss by another amount.", "quench_ps": 13.8, "partly_crystallised": false, "strongest_bragg_peak_of_the_cations": 0.249, "barriers_ev": {"electrons": null, "holes": 1.907}, "r2scan_gap_at_one_k_point_ev": 2.703, "largest_force_left_ev_angstrom": 0.084, "structure_from_learned_potential": {"lattice_angstrom": [[9.228, 5.328, 0.0], [-9.228, 5.328, 0.0], [0.0, 0.0, 45.294]], "sites_fractional": [["Si", 0.0023, 0.5085, 0.6058], ["Si", 0.1699, 0.8374, 0.6046], ["Si", 0.0069, 0.0067, 0.6041], ["Si", 0.167, 0.3347, 0.6051], ["Si", 0.3317, 0.6697, 0.6048], ["Si", 0.3369, 0.1727, 0.6057], ["Si", 0.5005, 0.5007, 0.6048], ["Si", 0.665, 0.8352, 0.6056], ["Si", 0.4993, 0.0039, 0.6056], ["Si", 0.6665, 0.3361, 0.6054], ["Si", 0.8323, 0.6708, 0.606], ["Si", 0.8296, 0.1697, 0.6065], ["C", 0.1673, 0.6698, 0.5907], ["C", 0.3346, 0.0043, 0.5911], ["C", 0.1707, 0.1724, 0.5904], ["C", 0.3333, 0.5027, 0.5917], ["C", 0.4995, 0.8362, 0.5919], ["C", 0.5027, 0.3368, 0.591], ["C", 0.666, 0.6699, 0.5915], ["C", 0.8336, 0.0035, 0.5925], ["C", 0.6663, 0.1695, 0.5917], ["C", 0.8336, 0.5033, 0.592], ["C", 0.0011, 0.8357, 0.5918], ["C", 0.9987, 0.3364, 0.593], ["Si", 0.1667, 0.6671, 0.5492], ["Si", 0.3335, 0.0008, 0.5495], ["Si", 0.1677, 0.1678, 0.5492], ["Si", 0.3333, 0.5003, 0.5496], ["Si", 0.4997, 0.8337, 0.5497], ["Si", 0.5005, 0.3337, 0.5494], ["Si", 0.6666, 0.6672, 0.5496], ["Si", 0.8332, 0.0008, 0.5499], ["Si", 0.6665, 0.1671, 0.5496], ["Si", 0.8332, 0.5005, 0.5498], ["Si", 0.0001, 0.8335, 0.5497], ["Si", 0.9994, 0.3336, 0.55], ["C", 0.1667, 0.5, 0.5357], ["C", 0.3333, 0.8333, 0.5357], ["C", 0.1667, 1.0, 0.5357], ["C", 0.3333, 0.3333, 0.5357], ["C", 0.5, 0.6667, 0.5357], ["C", 0.5, 0.1667, 0.5357], ["C", 0.6667, 0.5, 0.5357], ["C", 0.8333, 0.8333, 0.5357], ["C", 0.6667, 1.0, 0.5357], ["C", 0.8333, 0.3333, 0.5357], ["C", 0.0, 0.6667, 0.5357], ["C", 0.0, 0.1667, 0.5357], ["Si", 0.1667, 0.5, 0.4938], ["Si", 0.3333, 0.8333, 0.4938], ["Si", 0.1667, 1.0, 0.4938], ["Si", 0.3333, 0.3333, 0.4938], ["Si", 0.5, 0.6667, 0.4938], ["Si", 0.5, 0.1667, 0.4938], ["Si", 0.6667, 0.5, 0.4938], ["Si", 0.8333, 0.8333, 0.4938], ["Si", 0.6667, 1.0, 0.4938], ["Si", 0.8333, 0.3333, 0.4938], ["Si", 0.0, 0.6667, 0.4938], ["Si", 0.0, 0.1667, 0.4938], ["C", 0.1667, 0.6667, 0.4799], ["C", 0.3333, 0.0, 0.4799], ["C", 0.1667, 0.1667, 0.4799], ["C", 0.3333, 0.5, 0.4799], ["C", 0.5, 0.8333, 0.4799], ["C", 0.5, 0.3333, 0.4799], ["C", 0.6667, 0.6667, 0.4799], ["C", 0.8333, 0.0, 0.4799], ["C", 0.6667, 0.1667, 0.4799], ["C", 0.8333, 0.5, 0.4799], ["C", 0.0, 0.8333, 0.4799], ["C", 0.0, 0.3333, 0.4799], ["Si", 0.1667, 0.6667, 0.4382], ["Si", 0.3333, 0.0, 0.4382], ["Si", 0.1667, 0.1667, 0.4382], ["Si", 0.3333, 0.5, 0.4382], ["Si", 0.5, 0.8333, 0.4382], ["Si", 0.5, 0.3333, 0.4382], ["Si", 0.6667, 0.6667, 0.4382], ["Si", 0.8333, 0.0, 0.4382], ["Si", 0.6667, 0.1667, 0.4382], ["Si", 0.8333, 0.5, 0.4382], ["Si", 0.0, 0.8333, 0.4382], ["Si", 0.0, 0.3333, 0.4382], ["C", 1.0, 0.5, 0.4245], ["C", 0.1667, 0.8333, 0.4245], ["C", 0.0, 0.0, 0.4245], ["C", 0.1667, 0.3333, 0.4245], ["C", 0.3333, 0.6667, 0.4245], ["C", 0.3333, 0.1667, 0.4245], ["C", 0.5, 0.5, 0.4245], ["C", 0.6667, 0.8333, 0.4245], ["C", 0.5, 1.0, 0.4245], ["C", 0.6667, 0.3333, 0.4245], ["C", 0.8333, 0.6667, 0.4245], ["C", 0.8333, 0.1667, 0.4245], ["Si", 1.0, 0.5, 0.3827], ["Si", 0.1667, 0.8333, 0.3827], ["Si", 0.0, 0.0, 0.3827], ["Si", 0.1667, 0.3333, 0.3827], ["Si", 0.3333, 0.6667, 0.3827], ["Si", 0.3333, 0.1667, 0.3827], ["Si", 0.5, 0.5, 0.3827], ["Si", 0.6667, 0.8333, 0.3827], ["Si", 0.5, 1.0, 0.3827], ["Si", 0.6667, 0.3333, 0.3827], ["Si", 0.8333, 0.6667, 0.3827], ["Si", 0.8333, 0.1667, 0.3827], ["C", 0.1667, 0.6667, 0.3687], ["C", 0.3333, 0.0, 0.3687], ["C", 0.1667, 0.1667, 0.3687], ["C", 0.3333, 0.5, 0.3687], ["C", 0.5, 0.8333, 0.3687], ["C", 0.5, 0.3333, 0.3687], ["C", 0.6667, 0.6667, 0.3687], ["C", 0.8333, 0.0, 0.3687], ["C", 0.6667, 0.1667, 0.3687], ["C", 0.8333, 0.5, 0.3687], ["C", 0.0, 0.8333, 0.3687], ["C", 0.0, 0.3333, 0.3687], ["H", 0.1667, 0.6667, 0.3451], ["H", 0.3333, 0.0, 0.3451], ["H", 0.1667, 0.1667, 0.3451], ["H", 0.3333, 0.5, 0.3451], ["H", 0.5, 0.8333, 0.3451], ["H", 0.5, 0.3333, 0.3451], ["H", 0.6667, 0.6667, 0.3451], ["H", 0.8333, 0.0, 0.3451], ["H", 0.6667, 0.1667, 0.3451], ["H", 0.8333, 0.5, 0.3451], ["H", 0.0, 0.8333, 0.3451], ["H", 0.0, 0.3333, 0.3451], ["Si", 0.9993, 0.5017, 0.9991], ["Si", 0.1681, 0.8363, 0.9992], ["Si", 0.0001, 0.0045, 0.9999], ["Si", 0.1671, 0.3346, 0.9998], ["Si", 0.3354, 0.6665, 0.0005], ["Si", 0.3294, 0.1675, 0.0023], ["Si", 0.5017, 0.5014, 0.9999], ["Si", 0.6707, 0.8389, 0.9989], ["Si", 0.4966, 0.0025, 0.9986], ["Si", 0.6655, 0.3371, 0.9987], ["Si", 0.8345, 0.67, 0.9996], ["Si", 0.8335, 0.1707, 0.9992], ["C", 0.167, 0.6681, 0.013], ["C", 0.3322, 0.0008, 0.0144], ["C", 0.164, 0.1682, 0.0148], ["C", 0.3354, 0.5006, 0.014], ["C", 0.5018, 0.837, 0.0127], ["C", 0.5007, 0.3353, 0.0138], ["C", 0.6673, 0.6698, 0.0131], ["C", 0.834, 0.0044, 0.0136], ["C", 0.6655, 0.1699, 0.0122], ["C", 0.8326, 0.5013, 0.0131], ["C", 0.0009, 0.8364, 0.0129], ["C", 0.9999, 0.336, 0.0133], ["Si", 0.1666, 0.6669, 0.0553], ["Si", 0.333, 0.9996, 0.0558], ["Si", 0.1657, 0.1667, 0.056], ["Si", 0.3339, 0.5, 0.0557], ["Si", 0.5005, 0.8342, 0.0551], ["Si", 0.5007, 0.334, 0.0557], ["Si", 0.6666, 0.6673, 0.0553], ["Si", 0.8335, 0.0009, 0.0555], ["Si", 0.6664, 0.1674, 0.055], ["Si", 0.833, 0.4998, 0.0553], ["Si", 0.0003, 0.834, 0.0553], ["Si", 0.9999, 0.3337, 0.0553], ["C", 0.1667, 0.5, 0.0694], ["C", 0.3333, 0.8333, 0.0694], ["C", 0.1667, 1.0, 0.0694], ["C", 0.3333, 0.3333, 0.0694], ["C", 0.5, 0.6667, 0.0694], ["C", 0.5, 0.1667, 0.0694], ["C", 0.6667, 0.5, 0.0694], ["C", 0.8333, 0.8333, 0.0694], ["C", 0.6667, 1.0, 0.0694], ["C", 0.8333, 0.3333, 0.0694], ["C", 0.0, 0.6667, 0.0694], ["C", 0.0, 0.1667, 0.0694], ["Si", 0.1667, 0.5, 0.1112], ["Si", 0.3333, 0.8333, 0.1112], ["Si", 0.1667, 1.0, 0.1112], ["Si", 0.3333, 0.3333, 0.1112], ["Si", 0.5, 0.6667, 0.1112], ["Si", 0.5, 0.1667, 0.1112], ["Si", 0.6667, 0.5, 0.1112], ["Si", 0.8333, 0.8333, 0.1112], ["Si", 0.6667, 1.0, 0.1112], ["Si", 0.8333, 0.3333, 0.1112], ["Si", 0.0, 0.6667, 0.1112], ["Si", 0.0, 0.1667, 0.1112], ["C", 0.1667, 0.6667, 0.1251], ["C", 0.3333, 0.0, 0.1251], ["C", 0.1667, 0.1667, 0.1251], ["C", 0.3333, 0.5, 0.1251], ["C", 0.5, 0.8333, 0.1251], ["C", 0.5, 0.3333, 0.1251], ["C", 0.6667, 0.6667, 0.1251], ["C", 0.8333, 0.0, 0.1251], ["C", 0.6667, 0.1667, 0.1251], ["C", 0.8333, 0.5, 0.1251], ["C", 0.0, 0.8333, 0.1251], ["C", 0.0, 0.3333, 0.1251], ["Si", 0.1667, 0.6667, 0.1668], ["Si", 0.3333, 0.0, 0.1668], ["Si", 0.1667, 0.1667, 0.1668], ["Si", 0.3333, 0.5, 0.1668], ["Si", 0.5, 0.8333, 0.1668], ["Si", 0.5, 0.3333, 0.1668], ["Si", 0.6667, 0.6667, 0.1668], ["Si", 0.8333, 0.0, 0.1668], ["Si", 0.6667, 0.1667, 0.1668], ["Si", 0.8333, 0.5, 0.1668], ["Si", 0.0, 0.8333, 0.1668], ["Si", 0.0, 0.3333, 0.1668], ["C", 1.0, 0.5, 0.1805], ["C", 0.1667, 0.8333, 0.1805], ["C", 0.0, 0.0, 0.1805], ["C", 0.1667, 0.3333, 0.1805], ["C", 0.3333, 0.6667, 0.1805], ["C", 0.3333, 0.1667, 0.1805], ["C", 0.5, 0.5, 0.1805], ["C", 0.6667, 0.8333, 0.1805], ["C", 0.5, 1.0, 0.1805], ["C", 0.6667, 0.3333, 0.1805], ["C", 0.8333, 0.6667, 0.1805], ["C", 0.8333, 0.1667, 0.1805], ["Si", 1.0, 0.5, 0.2224], ["Si", 0.1667, 0.8333, 0.2224], ["Si", 0.0, 0.0, 0.2224], ["Si", 0.1667, 0.3333, 0.2224], ["Si", 0.3333, 0.6667, 0.2224], ["Si", 0.3333, 0.1667, 0.2224], ["Si", 0.5, 0.5, 0.2224], ["Si", 0.6667, 0.8333, 0.2224], ["Si", 0.5, 1.0, 0.2224], ["Si", 0.6667, 0.3333, 0.2224], ["Si", 0.8333, 0.6667, 0.2224], ["Si", 0.8333, 0.1667, 0.2224], ["C", 0.1667, 0.6667, 0.2363], ["C", 0.3333, 0.0, 0.2363], ["C", 0.1667, 0.1667, 0.2363], ["C", 0.3333, 0.5, 0.2363], ["C", 0.5, 0.8333, 0.2363], ["C", 0.5, 0.3333, 0.2363], ["C", 0.6667, 0.6667, 0.2363], ["C", 0.8333, 0.0, 0.2363], ["C", 0.6667, 0.1667, 0.2363], ["C", 0.8333, 0.5, 0.2363], ["C", 0.0, 0.8333, 0.2363], ["C", 0.0, 0.3333, 0.2363], ["H", 0.1667, 0.6667, 0.2599], ["H", 0.3333, 0.0, 0.2599], ["H", 0.1667, 0.1667, 0.2599], ["H", 0.3333, 0.5, 0.2599], ["H", 0.5, 0.8333, 0.2599], ["H", 0.5, 0.3333, 0.2599], ["H", 0.6667, 0.6667, 0.2599], ["H", 0.8333, 0.0, 0.2599], ["H", 0.6667, 0.1667, 0.2599], ["H", 0.8333, 0.5, 0.2599], ["H", 0.0, 0.8333, 0.2599], ["H", 0.0, 0.3333, 0.2599], ["O", 0.4873, 0.5546, 0.7593], ["Al", 0.1523, 0.41, 0.8883], ["Mg", 0.0038, 0.336, 0.668], ["O", 0.8322, 0.0601, 0.8437], ["O", 0.0987, 0.2665, 0.8643], ["O", 0.4673, 0.8139, 0.7686], ["O", 0.6627, 0.8367, 0.6425], ["O", 0.0608, 0.853, 0.9082], ["O", 0.8764, 0.3231, 0.8485], ["O", 0.858, 0.026, 0.9078], ["O", 0.9402, 0.5128, 0.8031], ["O", 0.4981, 0.8225, 0.9173], ["O", 0.7548, 0.4985, 0.8537], ["Mg", 0.6564, 0.6629, 0.6663], ["Mg", 0.2218, 0.4014, 0.8314], ["N", 0.4978, 0.156, 0.6908], ["Mg", 0.1667, 0.501, 0.942], ["O", 0.8437, 0.7638, 0.8658], ["O", 0.8182, 0.5179, 0.9159], ["Al", 0.4872, 0.3285, 0.6709], ["Mg", 0.3164, 0.0798, 0.8769], ["N", 0.3414, 0.1766, 0.6433], ["Mg", 0.3378, 0.4695, 0.7219], ["Al", 0.1952, 0.2857, 0.7763], ["O", 0.1745, 0.4352, 0.7909], ["Al", 0.7595, 0.5891, 0.8865], ["Mg", 0.4919, 0.8149, 0.6688], ["O", 0.3305, 0.3252, 0.6896], ["Mg", 0.4787, 0.1676, 0.9431], ["O", 0.01, 0.6866, 0.6936], ["O", 0.022, 0.0258, 0.6397], ["Al", 0.6815, 0.2145, 0.6705], ["O", 0.9608, 0.7948, 0.8023], ["Al", 0.3447, 0.8694, 0.773], ["Mg", 0.8422, 0.3456, 0.9344], ["O", 0.8526, 0.0888, 0.735], ["Al", 0.7376, 0.9167, 0.7192], ["Al", 0.7885, 0.4626, 0.7768], ["O", 0.0132, 0.528, 0.6423], ["O", 0.8204, 0.6668, 0.6418], ["Al", 0.0112, 0.8633, 0.6987], ["O", 0.1677, 0.3328, 0.642], ["O", 0.1711, 0.84, 0.9626], ["O", 0.2983, 0.4653, 0.9132], ["Al", 0.5416, 0.9374, 0.8877], ["O", 0.9972, 0.4641, 0.7458], ["Mg", 0.4565, 0.5936, 0.8692], ["O", 0.1885, 0.8371, 0.6409], ["Al", 0.4798, 0.4424, 0.7907], ["O", 0.9969, 0.5002, 0.9625], ["Mg", 0.7401, 0.8314, 0.8928], ["O", 0.5886, 0.0132, 0.8191], ["Al", 0.1773, 0.1652, 0.665], ["O", 0.34, 0.1687, 0.9142], ["O", 0.2954, 0.9379, 0.8064], ["Mg", 0.0141, 0.6806, 0.9345], ["O", 0.9815, 0.3444, 0.9058], ["Al", 0.0259, 0.1262, 0.7239], ["O", 0.611, 0.9558, 0.7018], ["Al", 0.034, 0.833, 0.8703], ["O", 0.4969, 0.4936, 0.6411], ["N", 0.0697, 0.6927, 0.8513], ["Mg", 0.3701, 0.1676, 0.735], ["O", 0.3295, 0.8499, 0.6856], ["Mg", 0.9031, 0.8046, 0.7622], ["Al", 0.6851, 0.534, 0.9413], ["O", 0.666, 0.3342, 0.6427], ["O", 0.0279, 0.959, 0.7333], ["O", 0.513, 0.4999, 0.9625], ["Mg", 0.3409, 0.8189, 0.9405], ["Mg", 0.3193, 0.3245, 0.9381], ["O", 0.1761, 0.0063, 0.6846], ["Al", 0.3323, 0.0106, 0.6631], ["O", 0.6899, 0.8524, 0.9625], ["O", 0.8322, 0.1669, 0.9624], ["O", 0.1731, 0.7126, 0.7803], ["O", 0.8173, 0.1691, 0.6442], ["Al", 0.4612, 0.9845, 0.7101], ["O", 0.4412, 0.1699, 0.8407], ["Al", 0.6684, 0.9112, 0.8315], ["Mg", 0.8248, 0.2589, 0.7369], ["Mg", 0.5599, 0.3745, 0.839], ["O", 0.3205, 0.1685, 0.9666], ["O", 0.6594, 0.3442, 0.9603], ["O", 0.3229, 0.6674, 0.6419], ["Mg", 0.772, 0.2019, 0.8136], ["O", 0.9954, 0.0115, 0.963], ["Mg", 0.3356, 0.5007, 0.6632], ["Al", 0.1063, 0.7715, 0.8119], ["O", 0.6403, 0.4893, 0.6892], ["Al", 0.8417, 0.0172, 0.946], ["O", 0.7435, 0.2783, 0.7747], ["O", 0.1786, 0.6656, 0.914], ["Al", 0.4348, 0.0026, 0.8351], ["N", 0.3703, 0.9088, 0.8705], ["O", 0.1178, 0.1714, 0.8062], ["O", 0.817, 0.5938, 0.7495], ["Al", 0.997, 0.5193, 0.7098], ["O", 0.338, 0.6596, 0.9643], ["N", 0.6269, 0.61, 0.908], ["Mg", 0.2766, 0.124, 0.8105], ["O", 0.8265, 0.8523, 0.6918], ["O", 0.6734, 0.7878, 0.8063], ["O", 0.6614, 0.4816, 0.7991], ["Al", 0.1767, 0.6885, 0.6654], ["Al", 0.0839, 0.5231, 0.7793], ["O", 0.5888, 0.819, 0.8645], ["O", 0.4803, 0.6383, 0.6927], ["Al", 0.8645, 0.1895, 0.8781], ["Mg", 0.6547, 0.5876, 0.7278], ["O", 0.1752, 0.3407, 0.9642], ["Mg", 0.499, 0.6616, 0.9365], ["O", 0.8326, 0.6622, 0.9635], ["N", 0.4387, 0.4691, 0.8305], ["O", 0.3772, 0.9876, 0.7434], ["Mg", 0.8533, 0.0034, 0.6604], ["O", 0.0244, 0.1613, 0.6858], ["O", 0.7152, 0.7921, 0.7464], ["O", 0.6787, 0.1214, 0.8906], ["O", 0.1552, 0.2899, 0.7391], ["O", 0.4806, 0.0057, 0.9626], ["Al", 0.5734, 0.7393, 0.7727], ["Al", 0.2252, 0.7133, 0.8758], ["Mg", 0.0258, 0.0896, 0.8425], ["Mg", 0.8225, 0.5176, 0.6673], ["N", 0.3607, 0.2651, 0.7736], ["O", 0.4988, 0.0088, 0.6421], ["O", 0.1393, 0.9986, 0.8522], ["O", 0.2462, 0.5623, 0.863], ["Mg", 0.7698, 0.6801, 0.8229], ["Al", 0.9188, 0.501, 0.843], ["O", 0.1529, 0.5357, 0.6899], ["Mg", 0.1557, 0.0025, 0.9388], ["N", 0.8417, 0.3489, 0.6934]]}, "structure_after_r2scan": {"lattice_angstrom": [[9.228, 5.328, 0.0], [-9.228, 5.328, 0.0], [0.0, 0.0, 45.294]], "sites_fractional": [["Si", 0.001, 0.5048, 0.6055], ["Si", 0.1688, 0.8333, 0.6046], ["Si", 0.0053, 0.003, 0.6041], ["Si", 0.1653, 0.3308, 0.605], ["Si", 0.3304, 0.6655, 0.6048], ["Si", 0.3355, 0.1683, 0.6059], ["Si", 0.499, 0.4975, 0.6048], ["Si", 0.6638, 0.8312, 0.6056], ["Si", 0.4988, 0.001, 0.6059], ["Si", 0.6649, 0.3322, 0.6053], ["Si", 0.8308, 0.6666, 0.6061], ["Si", 0.8284, 0.1655, 0.6063], ["C", 0.1664, 0.6666, 0.5906], ["C", 0.3337, 0.0008, 0.5912], ["C", 0.1695, 0.1688, 0.5904], ["C", 0.3319, 0.4993, 0.5915], ["C", 0.4985, 0.8333, 0.5921], ["C", 0.5012, 0.3335, 0.591], ["C", 0.6651, 0.6667, 0.5914], ["C", 0.8325, 0.9999, 0.5923], ["C", 0.6653, 0.1663, 0.5916], ["C", 0.8322, 0.4997, 0.592], ["C", 0.0001, 0.8323, 0.5919], ["C", 0.9975, 0.3332, 0.5928], ["Si", 0.1666, 0.6666, 0.5493], ["Si", 0.3335, 0.0003, 0.5497], ["Si", 0.1677, 0.1673, 0.5493], ["Si", 0.333, 0.4998, 0.5496], ["Si", 0.4995, 0.8332, 0.5499], ["Si", 0.5002, 0.3331, 0.5495], ["Si", 0.6664, 0.6666, 0.5497], ["Si", 0.8329, 0.0, 0.5499], ["Si", 0.6663, 0.1666, 0.5497], ["Si", 0.8329, 0.4998, 0.5499], ["Si", 1.0, 0.8328, 0.5498], ["Si", 0.9992, 0.333, 0.5501], ["C", 0.1667, 0.5, 0.5357], ["C", 0.3333, 0.8333, 0.5357], ["C", 0.1667, 1.0, 0.5357], ["C", 0.3333, 0.3333, 0.5357], ["C", 0.5, 0.6667, 0.5357], ["C", 0.5, 0.1667, 0.5357], ["C", 0.6667, 0.5, 0.5357], ["C", 0.8333, 0.8333, 0.5357], ["C", 0.6667, 1.0, 0.5357], ["C", 0.8333, 0.3333, 0.5357], ["C", 0.0, 0.6667, 0.5357], ["C", 0.0, 0.1667, 0.5357], ["Si", 0.1667, 0.5, 0.4938], ["Si", 0.3333, 0.8333, 0.4938], ["Si", 0.1667, 1.0, 0.4938], ["Si", 0.3333, 0.3333, 0.4938], ["Si", 0.5, 0.6667, 0.4938], ["Si", 0.5, 0.1667, 0.4938], ["Si", 0.6667, 0.5, 0.4938], ["Si", 0.8333, 0.8333, 0.4938], ["Si", 0.6667, 1.0, 0.4938], ["Si", 0.8333, 0.3333, 0.4938], ["Si", 0.0, 0.6667, 0.4938], ["Si", 0.0, 0.1667, 0.4938], ["C", 0.1667, 0.6667, 0.4799], ["C", 0.3333, 0.0, 0.4799], ["C", 0.1667, 0.1667, 0.4799], ["C", 0.3333, 0.5, 0.4799], ["C", 0.5, 0.8333, 0.4799], ["C", 0.5, 0.3333, 0.4799], ["C", 0.6667, 0.6667, 0.4799], ["C", 0.8333, 0.0, 0.4799], ["C", 0.6667, 0.1667, 0.4799], ["C", 0.8333, 0.5, 0.4799], ["C", 0.0, 0.8333, 0.4799], ["C", 0.0, 0.3333, 0.4799], ["Si", 0.1667, 0.6667, 0.4382], ["Si", 0.3333, 0.0, 0.4382], ["Si", 0.1667, 0.1667, 0.4382], ["Si", 0.3333, 0.5, 0.4382], ["Si", 0.5, 0.8333, 0.4382], ["Si", 0.5, 0.3333, 0.4382], ["Si", 0.6667, 0.6667, 0.4382], ["Si", 0.8333, 0.0, 0.4382], ["Si", 0.6667, 0.1667, 0.4382], ["Si", 0.8333, 0.5, 0.4382], ["Si", 0.0, 0.8333, 0.4382], ["Si", 0.0, 0.3333, 0.4382], ["C", 1.0, 0.5, 0.4245], ["C", 0.1667, 0.8333, 0.4245], ["C", 0.0, 0.0, 0.4245], ["C", 0.1667, 0.3333, 0.4245], ["C", 0.3333, 0.6667, 0.4245], ["C", 0.3333, 0.1667, 0.4245], ["C", 0.5, 0.5, 0.4245], ["C", 0.6667, 0.8333, 0.4245], ["C", 0.5, 1.0, 0.4245], ["C", 0.6667, 0.3333, 0.4245], ["C", 0.8333, 0.6667, 0.4245], ["C", 0.8333, 0.1667, 0.4245], ["Si", 1.0, 0.5, 0.3827], ["Si", 0.1667, 0.8333, 0.3827], ["Si", 0.0, 0.0, 0.3827], ["Si", 0.1667, 0.3333, 0.3827], ["Si", 0.3333, 0.6667, 0.3827], ["Si", 0.3333, 0.1667, 0.3827], ["Si", 0.5, 0.5, 0.3827], ["Si", 0.6667, 0.8333, 0.3827], ["Si", 0.5, 1.0, 0.3827], ["Si", 0.6667, 0.3333, 0.3827], ["Si", 0.8333, 0.6667, 0.3827], ["Si", 0.8333, 0.1667, 0.3827], ["C", 0.1667, 0.6667, 0.3687], ["C", 0.3333, 0.0, 0.3687], ["C", 0.1667, 0.1667, 0.3687], ["C", 0.3333, 0.5, 0.3687], ["C", 0.5, 0.8333, 0.3687], ["C", 0.5, 0.3333, 0.3687], ["C", 0.6667, 0.6667, 0.3687], ["C", 0.8333, 0.0, 0.3687], ["C", 0.6667, 0.1667, 0.3687], ["C", 0.8333, 0.5, 0.3687], ["C", 0.0, 0.8333, 0.3687], ["C", 0.0, 0.3333, 0.3687], ["H", 0.1667, 0.6667, 0.3451], ["H", 0.3333, 0.0, 0.3451], ["H", 0.1667, 0.1667, 0.3451], ["H", 0.3333, 0.5, 0.3451], ["H", 0.5, 0.8333, 0.3451], ["H", 0.5, 0.3333, 0.3451], ["H", 0.6667, 0.6667, 0.3451], ["H", 0.8333, 0.0, 0.3451], ["H", 0.6667, 0.1667, 0.3451], ["H", 0.8333, 0.5, 0.3451], ["H", 0.0, 0.8333, 0.3451], ["H", 0.0, 0.3333, 0.3451], ["Si", 0.0002, 0.4982, 0.9988], ["Si", 0.1679, 0.8335, 0.9992], ["Si", 0.0005, 0.0015, 0.9999], ["Si", 0.1676, 0.3319, 0.9998], ["Si", 0.3354, 0.6633, 0.0007], ["Si", 0.3298, 0.165, 0.002], ["Si", 0.5017, 0.4985, 0.0002], ["Si", 0.6701, 0.8357, 0.9998], ["Si", 0.4963, 0.9988, 0.9987], ["Si", 0.665, 0.3339, 0.9988], ["Si", 0.8346, 0.6669, 0.9996], ["Si", 0.8335, 0.168, 0.9993], ["C", 0.167, 0.6656, 0.013], ["C", 0.3321, 0.9985, 0.0143], ["C", 0.1645, 0.1657, 0.0146], ["C", 0.3353, 0.498, 0.0142], ["C", 0.5015, 0.8341, 0.013], ["C", 0.5005, 0.3326, 0.014], ["C", 0.6677, 0.6672, 0.0134], ["C", 0.8344, 0.002, 0.0137], ["C", 0.6655, 0.1671, 0.0122], ["C", 0.8332, 0.4988, 0.0129], ["C", 0.0008, 0.8337, 0.0129], ["C", 0.0001, 0.3331, 0.0133], ["Si", 0.1664, 0.6664, 0.0551], ["Si", 0.3329, 0.9991, 0.0556], ["Si", 0.1657, 0.1663, 0.0558], ["Si", 0.3338, 0.4994, 0.0556], ["Si", 0.5003, 0.8337, 0.0552], ["Si", 0.5005, 0.3334, 0.0556], ["Si", 0.6666, 0.6668, 0.0553], ["Si", 0.8337, 0.0006, 0.0555], ["Si", 0.6663, 0.1669, 0.0549], ["Si", 0.8331, 0.4993, 0.0551], ["Si", 0.0003, 0.8335, 0.0552], ["Si", 0.9999, 0.3332, 0.0552], ["C", 0.1667, 0.5, 0.0694], ["C", 0.3333, 0.8333, 0.0694], ["C", 0.1667, 1.0, 0.0694], ["C", 0.3333, 0.3333, 0.0694], ["C", 0.5, 0.6667, 0.0694], ["C", 0.5, 0.1667, 0.0694], ["C", 0.6667, 0.5, 0.0694], ["C", 0.8333, 0.8333, 0.0694], ["C", 0.6667, 1.0, 0.0694], ["C", 0.8333, 0.3333, 0.0694], ["C", 0.0, 0.6667, 0.0694], ["C", 0.0, 0.1667, 0.0694], ["Si", 0.1667, 0.5, 0.1112], ["Si", 0.3333, 0.8333, 0.1112], ["Si", 0.1667, 1.0, 0.1112], ["Si", 0.3333, 0.3333, 0.1112], ["Si", 0.5, 0.6667, 0.1112], ["Si", 0.5, 0.1667, 0.1112], ["Si", 0.6667, 0.5, 0.1112], ["Si", 0.8333, 0.8333, 0.1112], ["Si", 0.6667, 1.0, 0.1112], ["Si", 0.8333, 0.3333, 0.1112], ["Si", 0.0, 0.6667, 0.1112], ["Si", 0.0, 0.1667, 0.1112], ["C", 0.1667, 0.6667, 0.1251], ["C", 0.3333, 0.0, 0.1251], ["C", 0.1667, 0.1667, 0.1251], ["C", 0.3333, 0.5, 0.1251], ["C", 0.5, 0.8333, 0.1251], ["C", 0.5, 0.3333, 0.1251], ["C", 0.6667, 0.6667, 0.1251], ["C", 0.8333, 0.0, 0.1251], ["C", 0.6667, 0.1667, 0.1251], ["C", 0.8333, 0.5, 0.1251], ["C", 0.0, 0.8333, 0.1251], ["C", 0.0, 0.3333, 0.1251], ["Si", 0.1667, 0.6667, 0.1668], ["Si", 0.3333, 0.0, 0.1668], ["Si", 0.1667, 0.1667, 0.1668], ["Si", 0.3333, 0.5, 0.1668], ["Si", 0.5, 0.8333, 0.1668], ["Si", 0.5, 0.3333, 0.1668], ["Si", 0.6667, 0.6667, 0.1668], ["Si", 0.8333, 0.0, 0.1668], ["Si", 0.6667, 0.1667, 0.1668], ["Si", 0.8333, 0.5, 0.1668], ["Si", 0.0, 0.8333, 0.1668], ["Si", 0.0, 0.3333, 0.1668], ["C", 1.0, 0.5, 0.1805], ["C", 0.1667, 0.8333, 0.1805], ["C", 0.0, 0.0, 0.1805], ["C", 0.1667, 0.3333, 0.1805], ["C", 0.3333, 0.6667, 0.1805], ["C", 0.3333, 0.1667, 0.1805], ["C", 0.5, 0.5, 0.1805], ["C", 0.6667, 0.8333, 0.1805], ["C", 0.5, 1.0, 0.1805], ["C", 0.6667, 0.3333, 0.1805], ["C", 0.8333, 0.6667, 0.1805], ["C", 0.8333, 0.1667, 0.1805], ["Si", 1.0, 0.5, 0.2224], ["Si", 0.1667, 0.8333, 0.2224], ["Si", 0.0, 0.0, 0.2224], ["Si", 0.1667, 0.3333, 0.2224], ["Si", 0.3333, 0.6667, 0.2224], ["Si", 0.3333, 0.1667, 0.2224], ["Si", 0.5, 0.5, 0.2224], ["Si", 0.6667, 0.8333, 0.2224], ["Si", 0.5, 1.0, 0.2224], ["Si", 0.6667, 0.3333, 0.2224], ["Si", 0.8333, 0.6667, 0.2224], ["Si", 0.8333, 0.1667, 0.2224], ["C", 0.1667, 0.6667, 0.2363], ["C", 0.3333, 0.0, 0.2363], ["C", 0.1667, 0.1667, 0.2363], ["C", 0.3333, 0.5, 0.2363], ["C", 0.5, 0.8333, 0.2363], ["C", 0.5, 0.3333, 0.2363], ["C", 0.6667, 0.6667, 0.2363], ["C", 0.8333, 0.0, 0.2363], ["C", 0.6667, 0.1667, 0.2363], ["C", 0.8333, 0.5, 0.2363], ["C", 0.0, 0.8333, 0.2363], ["C", 0.0, 0.3333, 0.2363], ["H", 0.1667, 0.6667, 0.2599], ["H", 0.3333, 0.0, 0.2599], ["H", 0.1667, 0.1667, 0.2599], ["H", 0.3333, 0.5, 0.2599], ["H", 0.5, 0.8333, 0.2599], ["H", 0.5, 0.3333, 0.2599], ["H", 0.6667, 0.6667, 0.2599], ["H", 0.8333, 0.0, 0.2599], ["H", 0.6667, 0.1667, 0.2599], ["H", 0.8333, 0.5, 0.2599], ["H", 0.0, 0.8333, 0.2599], ["H", 0.0, 0.3333, 0.2599], ["O", 0.4924, 0.5372, 0.7598], ["Al", 0.1513, 0.3838, 0.886], ["Mg", 0.0008, 0.3255, 0.6674], ["O", 0.8339, 0.0264, 0.8501], ["O", 0.1376, 0.2644, 0.8592], ["O", 0.4649, 0.7907, 0.77], ["O", 0.6608, 0.8303, 0.6425], ["O", 0.0576, 0.8418, 0.907], ["O", 0.8647, 0.2896, 0.8478], ["O", 0.8518, 0.0157, 0.909], ["O", 0.9297, 0.4702, 0.8029], ["O", 0.4882, 0.8055, 0.9176], ["O", 0.7494, 0.4696, 0.8553], ["Mg", 0.6529, 0.6526, 0.666], ["Mg", 0.2539, 0.4235, 0.8312], ["N", 0.4952, 0.1458, 0.6921], ["Mg", 0.1768, 0.4973, 0.9409], ["O", 0.84, 0.7394, 0.8648], ["O", 0.8189, 0.5054, 0.9164], ["Al", 0.4823, 0.3168, 0.6716], ["Mg", 0.3089, 0.0597, 0.8764], ["N", 0.3395, 0.169, 0.6436], ["Mg", 0.3387, 0.4546, 0.7221], ["Al", 0.1887, 0.2537, 0.7767], ["O", 0.1697, 0.4034, 0.7918], ["Al", 0.7568, 0.5712, 0.8866], ["Mg", 0.4891, 0.8028, 0.669], ["O", 0.3261, 0.3187, 0.6884], ["Mg", 0.479, 0.1586, 0.9425], ["O", 0.0081, 0.6747, 0.6932], ["O", 0.0191, 0.021, 0.6396], ["Al", 0.6762, 0.2037, 0.6698], ["O", 0.9538, 0.758, 0.8022], ["Al", 0.3386, 0.841, 0.7731], ["Mg", 0.8506, 0.338, 0.9341], ["O", 0.853, 0.0746, 0.7348], ["Al", 0.7357, 0.9026, 0.7194], ["Al", 0.789, 0.4473, 0.7753], ["O", 0.0113, 0.5232, 0.6419], ["O", 0.8177, 0.6587, 0.6418], ["Al", 0.0083, 0.8503, 0.6983], ["O", 0.1642, 0.3257, 0.6417], ["O", 0.1694, 0.8343, 0.9625], ["O", 0.2947, 0.4464, 0.9118], ["Al", 0.5322, 0.9162, 0.8877], ["O", 0.9967, 0.4429, 0.7452], ["Mg", 0.4611, 0.5796, 0.8744], ["O", 0.1889, 0.8307, 0.6408], ["Al", 0.4837, 0.4269, 0.7915], ["O", 0.0004, 0.4933, 0.9621], ["Mg", 0.7544, 0.8298, 0.8897], ["O", 0.596, 0.0036, 0.8207], ["Al", 0.1745, 0.1566, 0.6648], ["O", 0.336, 0.1526, 0.9137], ["O", 0.2935, 0.9115, 0.8063], ["Mg", 0.0132, 0.672, 0.9346], ["O", 0.9777, 0.3185, 0.9029], ["Al", 0.027, 0.1116, 0.7239], ["O", 0.6086, 0.943, 0.7023], ["Al", 0.0303, 0.813, 0.8688], ["O", 0.494, 0.4908, 0.6409], ["N", 0.0632, 0.6663, 0.8513], ["Mg", 0.3904, 0.1567, 0.7395], ["O", 0.327, 0.8399, 0.6854], ["Mg", 0.9053, 0.7938, 0.7632], ["Al", 0.6865, 0.5246, 0.9417], ["O", 0.6627, 0.3264, 0.6426], ["O", 0.0249, 0.9421, 0.733], ["O", 0.515, 0.4975, 0.963], ["Mg", 0.3375, 0.8104, 0.9407], ["Mg", 0.3212, 0.317, 0.9386], ["O", 0.17, 0.9943, 0.6838], ["Al", 0.3277, 0.0009, 0.6633], ["O", 0.6881, 0.8466, 0.9633], ["O", 0.8322, 0.1618, 0.9625], ["O", 0.1703, 0.681, 0.7818], ["O", 0.8155, 0.1613, 0.6438], ["Al", 0.458, 0.9708, 0.7101], ["O", 0.4347, 0.1487, 0.8401], ["Al", 0.6725, 0.897, 0.8326], ["Mg", 0.8187, 0.2406, 0.7344], ["Mg", 0.5558, 0.3536, 0.8395], ["O", 0.3227, 0.1646, 0.9662], ["O", 0.6575, 0.3393, 0.9607], ["O", 0.3208, 0.6604, 0.6418], ["Mg", 0.7581, 0.1984, 0.81], ["O", 0.9941, 0.0056, 0.963], ["Mg", 0.3311, 0.4914, 0.6636], ["Al", 0.1035, 0.7449, 0.8123], ["O", 0.6368, 0.4781, 0.6891], ["Al", 0.8389, 0.0095, 0.9468], ["O", 0.727, 0.2592, 0.7704], ["O", 0.1746, 0.6539, 0.9144], ["Al", 0.4335, 0.984, 0.835], ["N", 0.3633, 0.8891, 0.8701], ["O", 0.0872, 0.1066, 0.7994], ["O", 0.8201, 0.5808, 0.7489], ["Al", 0.9935, 0.5053, 0.7097], ["O", 0.3403, 0.6549, 0.9646], ["N", 0.6303, 0.6015, 0.9086], ["Mg", 0.2629, 0.0892, 0.8102], ["O", 0.8236, 0.8403, 0.6916], ["O", 0.6827, 0.7813, 0.8062], ["O", 0.6633, 0.4586, 0.7991], ["Al", 0.1725, 0.6784, 0.6651], ["Al", 0.0787, 0.4912, 0.7794], ["O", 0.5844, 0.8024, 0.8651], ["O", 0.4778, 0.6292, 0.693], ["Al", 0.8426, 0.1601, 0.8791], ["Mg", 0.6586, 0.5767, 0.7276], ["O", 0.1765, 0.3366, 0.9642], ["Mg", 0.5198, 0.6708, 0.9393], ["O", 0.8327, 0.6572, 0.9634], ["N", 0.4638, 0.477, 0.8311], ["O", 0.3748, 0.9647, 0.7442], ["Mg", 0.8504, 0.9948, 0.6608], ["O", 0.0222, 0.1515, 0.6861], ["O", 0.7151, 0.7775, 0.7464], ["O", 0.6627, 0.1013, 0.8916], ["O", 0.1617, 0.272, 0.7393], ["O", 0.4794, 0.9978, 0.9627], ["Al", 0.5767, 0.7227, 0.7733], ["Al", 0.2206, 0.6949, 0.8761], ["Mg", 0.0301, 0.082, 0.8398], ["Mg", 0.8206, 0.5076, 0.6667], ["N", 0.3611, 0.2463, 0.7769], ["O", 0.5002, 0.0079, 0.6425], ["O", 0.1348, 0.9776, 0.8503], ["O", 0.2488, 0.5504, 0.8637], ["Mg", 0.7582, 0.6544, 0.8228], ["Al", 0.9115, 0.4717, 0.8434], ["O", 0.1493, 0.5251, 0.6893], ["Mg", 0.1525, 0.993, 0.9381], ["N", 0.8381, 0.338, 0.6925]]}, "definitions": "The barrier for holes is the channel's valence edge less the insulator's, and that for electrons is the insulator's conduction edge less the channel's. By our own rule, the glass's valence edge passes over one filled level for every 20 anions, which in oxides usually puts it 0.2 to 0.7 eV under the highest, and with nitrogen can put it further. Its conduction edge passes over up to as many empty levels that are spread over fewer than ten atoms.", "run_times": ["r²SCAN and HSE06 on the channel's crystal (8 atoms): 8 s on 16 vCPUs (Intel Xeon).", "melt, quench and vibrations of the glass with PET-MAD, 6 runs (127 atoms): 1,495 to 3,050 s each on 4 vCPUs (AMD EPYC, Intel Xeon).", "r²SCAN relaxation of the glass in the DFT code, 6 runs (127 atoms): 108 to 503 s each on 16 vCPUs (Intel Xeon).", "levels of the glass in the DFT code, once with HSE06 and twice with dielectric-dependent PBE0, 6 runs (127 atoms): 316 to 411 s each on 16 vCPUs (Intel Xeon).", "melt and quench of the insulator on the channel with PET-MAD, 10 runs (302 atoms): 860 to 1,791 s each on 16 vCPUs (AMD EPYC, Intel Xeon).", "r²SCAN relaxation of the stack in the DFT code, 10 runs (398 atoms): 168 to 480 s each on 16 vCPUs (Intel Xeon)."]}